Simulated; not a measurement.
{"formula": "V4O7", "space_group": "P-1", "property": "a calculation that gave no result", "of": {"calculation": "a search for hops corrected by DFT", "settings": {"ion": "O", "by": "vacancy", "directions": 3}}, "method": {"name": "a search for hops corrected by DFT, for the crystal as relaxed in r²SCAN+U (U = 1 eV on V)", "program": "UPET 0.3.1, and the DFT code"}, "notes": ["Those differ slightly, which adds to the error of any difference between the runs, and can by itself fail a check.", "The remaining notes are on the crystal's structure and ground state.", "In our tests on oxides, the gap in r²SCAN with a U missed measured ones by 0.5 eV on average, and was about as often too wide as too narrow.", "r²SCAN+U can choose the wrong magnetic order, or give one to a crystal that really has none."], "caution": "The crystal's structure or ground state is in some doubt; see the notes after the results.", "structure": {"cell": {"a": 5.553, "b": 6.854, "c": 6.966, "alpha": 63.31, "beta": 71.54, "gamma": 76.48}, "sites": [["V", "2i", 0.193, 0.0972, 0.2565], ["V", "2i", 0.1868, 0.102, 0.7542], ["V", "2i", 0.2754, 0.632, 0.5925], ["V", "2i", 0.2776, 0.6259, 0.0894], ["O", "2i", 0.03, 0.1689, 0.0155], ["O", "2i", 0.0851, 0.4001, 0.2513], ["O", "2i", 0.1655, 0.7725, 0.3021], ["O", "2i", 0.201, 0.944, 0.5726], ["O", "2i", 0.3576, 0.3294, 0.593], ["O", "2i", 0.4041, 0.525, 0.8496], ["O", "2i", 0.4528, 0.8902, 0.8709]], "relaxed_in": "r²SCAN+U (U = 1 eV on V)", "starting_structure": "a measured one from the Crystallography Open Database"}, "ground_state": {"method": "r²SCAN+U", "program": "dft", "energy_above_hull_meV_per_atom": 0, "magnetic_order": "ferromagnetic"}, "notes_on_the_results": {"notes": ["No barrier is given for O by vacancies in all three directions, since DFT didn't settle the saddle in 10 steps from the learned potential's structure. The search ran in the learned potential PET-OMat, in a supercell of 88 atoms that repeats every 9.5 Å, with the crystal's lattice held. The vacancy is made by removing O²⁻, against a uniform background charge. The crystal's gap is too narrow to tell whether the vacancy keeps that charge, or passes some of it to the bands. As the potential relaxes it in this supercell, without DFT, the vacancy is lowest at O6. It is 0.19 eV higher at O7, 0.33 eV higher at O2, 0.43 eV higher at O1 and 0.58 eV higher at O5. In r²SCAN+U, O6 is the lowest, and O2 is 0.09 eV higher and O7 is 0.20 eV higher. Energies are counted from the vacancy's lowest form, and the potential's values, in the same supercell, are in brackets. Those values and all of the potential's other figures below come from structures that the potential relaxed and DFT didn't. The vacancy's hops calculated in r²SCAN+U are one from O7 to O4, of 2.94 Å, with its saddle at 0.69 eV (1.31); one from O5 to O3, of 2.82 Å, at 1.12 eV (1.43); one from O2 to O3, of 2.78 Å, at 1.35 eV (1.64). DFT's steps broke off before they had settled the saddle at 0.69 eV, so that energy is only the last step's, and is no result. The potential's own energies, on structures that it relaxed and DFT didn't, give 1.64 eV in this supercell. DFT has no energy for the saddle that limits the path, so none of its figures counts as a value. In the supercell the potential has 1.26 eV for the saddle that limits its own easiest path, and on the same structures, with no atom moved, a second potential, MACE-MPA-0, has 1.06 eV.", "The remaining notes are on the crystal's structure and ground state.", "Learned potentials relaxed some other structures of this formula and put them higher, and DFT didn't calculate them, so one may still be lower."]}, "run_times": {"this_calculation": ["The learned potential PET-OMat, relaxations and nudged elastic bands for a vacancy's hops, then single points of the smaller cell in MACE-MPA-0 (87 atoms, at least 31 paths, minima and saddles relaxed again with 263 atoms): 20 min on 16 vCPUs (AMD EPYC).", "The learned potential PET-OMat, finite-difference Hessian to precondition DFT's steps, 6 runs (87 atoms): 51 to 81 s each on 4 vCPUs, summing to 6.5 min.", "r²SCAN+U single point, 29 runs (87 atoms, 8 k-points, spin-polarised, charged cell): 83 s to 2.2 min each on 16 vCPUs (AMD EPYC), summing to 49 min.", "r²SCAN+U single point, 2 runs (87 atoms, 8 k-points, spin-polarised, charged cell): 5.0 to 6.1 min each on 16 vCPUs (AMD EPYC).", "Together these used 22 vCPU-hours."]}}